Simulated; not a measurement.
{"step": "CH3OH* → CH3* + OH*", "covered_by": "dmbd*, 2 in the cell, or 1.2 a nm²", "abbreviations": {"dmbd": "2,3-dimethylbutadiene, C6H10"}, "face": "Ru(10-15)", "about": "Part of a network of reactions for the thermal atomic layer deposition of Ru on itself. The slab was cut from the crystal at rev-vdW-DF2's lattice (a = 2.711, c = 4.276 Å), and is 7.2 Å thick, with its lowest 50% of atoms held. It has narrow (0001) terraces, between steps of both close-packed sorts. In rev-vdW-DF2's tests of this slab with Cl, CO and an adatom, a finer k-mesh than the energies' moved an energy of adsorption by up to 0.01 eV (0.6%), a wider cell (where the site was the same) by 0.01 eV (0.6%), and more held layers by 0.13 eV (7.0%), where the percentages are of those energies' mean size.", "method": "Plane-wave PAW DFT in our DFT code. rev-vdW-DF2 made the structures and vibrations, from starts that learned potentials proposed, and r²SCAN+rVV10, optB88-vdW and RPBE are single points on those structures. optB88-vdW is close kin to rev-vdW-DF2, so their agreement shows little. RPBE has no dispersion, so it binds large fragments too weakly, to the slab and to each other. A star marks what is adsorbed. Energies are electronic, with no zero-point energy unless they say so. PET-MAD ran with D3 dispersion. The slab is Ru100, with its lowest 50 atoms held, in a cell of 1.69 nm² by 25 Å, with a dipole correction. Its k-mesh is 2×2 shifted for structures and 2×2 shifted for energies, which are extrapolated from a Gaussian smearing of 0.2 eV. Each energy had a search for lower electronic states. rev-vdW-DF2's also tested for a magnet, and the other methods have spin only where it found one. In a bond or a structure the slab's atoms are marked (s) and the layer's (l), and z is from the slab's highest atom under the layer alone. Atoms count as bonded within 1.22 times the sum of their covalent radii plus 0.1 Å, and hollows of different stacking aren't told apart. Wavenumbers are with the slab held still, so by the reduced mass the stretch of a bond to one of its atoms is too low, by up to about half where that atom is much the lighter. The layer is held still too, so the stretch of a heavy atom's bond to one of its light atoms can be several times too low. The layer's copies are spectators, and whatever the equation names is added to them. Every structure has that same count, which stay whole on the slab but are arranged anew, and its energy is taken against the layer alone, as its own search arranged it, which needn't be the lowest way. What is added can squeeze the spectators into the rest of a small cell, which can cost more than on a wide face at this coverage. Only a metal atom that is added, bare or in a complex, may bond to spectators, and not if one of its ligands is their like. Any other bond to one counts as another species, and so as another step. Whether such a layer would form, or last at a process's temperature, isn't tested here. Each reactant and product is at its lowest found, in a cell of its own with the whole layer.", "the_layer_alone_in_rev-vdW-DF2": {"copies_by_their_bonds": {"C to 1 Ru (×3); C to 2 Ru": 1, "C to 1 Ru (×2); C to 2 Ru (×2)": 1}}, "search": "The learned potential PET-MAD began 18 scans and 40 guesses with the bonds half made, tried tops in 112 further arrangements of the spectators, and refined the lowest. DFT tried 2 of its lowest paths, and a lower one may exist. Moves between sites, of the spectators too, are taken to be faster than the step.", "known_errors": ["Against 15 barriers of small molecules on Ru, Rh, Ir and NiAl, derived from measurements (three are those of functionals that match molecular beams, one of them RPBE), the mean absolute error was 0.41 eV (46% of the mean size) in rev-vdW-DF2, 0.50 (55%) in r²SCAN+rVV10, 0.35 (39%) in optB88-vdW and 0.16 (18%) in RPBE. On average rev-vdW-DF2 put the 7 from the gas 0.56 eV (77%) too low, the 5 splittings on the surface 0.29 eV (31%) too low and the 3 recombinations 0.28 eV (22%) too high. In rev-vdW-DF2, 29 differences between them of over 0.2 eV (0.87 on average) were 58% off, and 86% had the right sign. So rev-vdW-DF2 missed our pass mark (0.2 eV and 25%, with differences under 50% off and 85% right in sign). RPBE met it. Trends between faces are barely tested. No measured case had a halogen, a precursor or a large ligand, or was on Mo or a silicide.", "That check is of clean faces. Among spectators only two values were checked, water's binding among O on Ru and CO's barrier to burning among O on Rh (with 0.44 of a layer, against the measured 0.5), and the mean absolute error was 0.18 eV (20% of the mean size) in rev-vdW-DF2, 0.33 (37%) in r²SCAN+rVV10, 0.18 (21%) in optB88-vdW and 0.27 (30%) in RPBE. These are too few for a pass.", "A lower arrangement may exist. A fragment that is no step's reactant has seldom had such a start.", "Of 161 random states and tops on covered faces, a search twice as long from another seed found one lower by over 0.1 eV for 29 (18%), by 1.12 eV at most, and only a higher one for 25. It found one for 1 of the 2 that had none.", "In 14 random cases with no spin in the narrower cells, VASP's r²SCAN+rVV10 gave the saddles' heights over their two ends within 0.008 eV of this program's on average (1.0% of their mean size), and 0.04 eV at worst."], "outcome": "The top is a saddle that was converged on DFT's forces, with a negative curvature along its mode. DFT relaxations from its two sides gave the structures before and after it. Those could stop at 0.05 eV/Å, so either may be a shelf and no true minimum.", "top_above_the_reactants_eV": {"covered": {"rev-vdW-DF2": 1.28, "r²SCAN+rVV10": 1.34, "optB88-vdW": 1.31, "RPBE": 1.46, "range": "0.18 eV, 13% of their mean size (0.06 eV without RPBE)"}, "clean": {"rev-vdW-DF2": 1.18, "r²SCAN+rVV10": 1.24, "optB88-vdW": 1.22, "RPBE": 1.31}}, "top_above_the_free_molecule_eV": {"covered": {"rev-vdW-DF2": 0.33, "r²SCAN+rVV10": 0.24, "optB88-vdW": 0.32, "RPBE": 1.16, "range": "0.92 eV, 180% of their mean size (0.09 eV without RPBE)", "signs": "agree"}, "clean": {"rev-vdW-DF2": 0.16, "r²SCAN+rVV10": 0.04, "optB88-vdW": 0.18, "RPBE": 0.9}}, "top_above_the_products_eV": {"covered": {"rev-vdW-DF2": 2.76, "r²SCAN+rVV10": 2.99, "optB88-vdW": 2.75, "RPBE": 2.85, "range": "0.24 eV, 8% of their mean size (0.24 eV without RPBE)"}, "clean": {"rev-vdW-DF2": 2.53, "r²SCAN+rVV10": 2.73, "optB88-vdW": 2.53, "RPBE": 2.58}}, "reaction_energy_eV": {"covered": {"rev-vdW-DF2": -1.48, "r²SCAN+rVV10": -1.65, "optB88-vdW": -1.44, "RPBE": -1.38, "range": "0.27 eV, 18% of their mean size (0.21 eV without RPBE)", "signs": "agree"}, "clean": {"rev-vdW-DF2": -1.35, "r²SCAN+rVV10": -1.49, "optB88-vdW": -1.31, "RPBE": -1.27}}, "rise_of_the_top_from_the_clean_face_eV": {"rev-vdW-DF2": 0.17, "r²SCAN+rVV10": 0.2, "optB88-vdW": 0.15, "RPBE": 0.26, "range": "0.11 eV, 56% of their mean size (0.05 eV without RPBE)", "signs": "agree"}, "rates": {"about": "By transition-state theory, at kT/h over the highest in free energy of the top and the two sides, with no tunnelling, diffusion or count of equivalent paths. Where two fragments meet, a constant is per site, and is to be multiplied by both coverages. The adsorbate's atoms vibrate harmonically on a rigid slab, with imaginary modes and those under 50 cm⁻¹ raised to that, which understates the entropy of what is loosely bound. They leave out the layer's own vibrations and the entropy of its arrangements.", "°C": [200, 300, 400], "forward": {"rev-vdW-DF2_zero_point_change_to_the_top_eV": -0.18, "rev-vdW-DF2_prefactor_over_the_top_at_300_°C_per_s": "2.3e+12", "log10_rate_constant_per_s": {"rev-vdW-DF2": [0.6, 2.8, 4.3], "r²SCAN+rVV10": [-0.1, 2.2, 3.8], "optB88-vdW": [0.3, 2.5, 4.0], "RPBE": [-1.4, 1.1, 2.9], "range": [2.0, 1.7, 1.4], "range_without_RPBE": [0.7, 0.6, 0.5]}}, "backward": {"rev-vdW-DF2_zero_point_change_to_the_top_eV": -0.04, "rev-vdW-DF2_prefactor_over_the_top_at_300_°C_per_s": "6.2e+12", "log10_rate_constant_per_s": {"rev-vdW-DF2": [-16.2, -11.1, -7.5], "r²SCAN+rVV10": [-18.6, -13.1, -9.2], "optB88-vdW": [-16.0, -11.0, -7.4], "RPBE": [-17.1, -11.9, -8.2], "range": [2.6, 2.1, 1.8], "range_without_RPBE": [2.6, 2.1, 1.8]}}, "from_the_gas": {"about": "Of an ideal gas that is trapped at every collision, and then either leaves or takes this step, on 15 sites a nm². It assumes a free way to where the path begins, which may be a ready hole in the layer, so the real chance may be orders of magnitude lower.", "collisions_per_site_and_s_at_10_Pa": [14000.0, 13000.0, 12000.0], "log10_chance_per_collision_if_the_way_in_is_free": {"rev-vdW-DF2": [-5.9, -5.4, -5.0], "r²SCAN+rVV10": [-5.0, -4.6, -4.3], "optB88-vdW": [-5.9, -5.4, -5.0], "RPBE": [-14.8, -12.7, -11.2], "range": [9.8, 8.1, 6.9], "range_without_RPBE": [0.9, 0.8, 0.7]}}}, "in_rev-vdW-DF2": {"apart": {"CH3OH*": "O to 1 Ru", "CH3*": "C to 2 Ru", "OH*": "O to 2 Ru"}, "along_the_path": {"before": {"eV_against_the_top_on_the_structures_mesh": -1.19, "parting_C1–O5_Å": 1.45, "bonded": "O to 1 Ru"}, "top": {"eV_against_the_top_on_the_structures_mesh": 0.0, "parting_C1–O5_Å": 2.01, "bonded": "C to 1 Ru; H to 1 Ru; O to 1 Ru"}, "after": {"eV_against_the_top_on_the_structures_mesh": -2.31, "parting_C1–O5_Å": 2.94, "bonded": "C to 2 Ru; H to 1 Ru; O to 2 Ru"}}, "at_the_top": {"bonds_to_the_slab_Å": {"C1–Ru(s)": [2.14], "H4–Ru(s)": [1.95], "O5–Ru(s)": [2.08]}, "own_bonds_Å": {"C1–H2": 1.12, "C1–H3": 1.09, "C1–H4": 1.13, "O5–H6": 0.98}, "bader_charge_e": -0.3, "bader_charges_e": {"C1": -0.15, "H2": 0.11, "H3": 0.09, "H4": 0.08, "O5": -0.96, "H6": 0.53}, "work_function_eV": {"the_layer_alone": 4.11, "with_it": 4.0}, "wavenumbers_cm-1": "573i 66 155 166 249 299 349 514 557 732 795 820 1280 1381 2548 2733 3090 3560", "to_the_nearest_spectators_Å": ["O5–H(l) 2.44", "H6–H(l) 2.60"], "structure_Å": "C1 0.00 0.00 1.75; H2 -0.69 -0.41 0.98; H3 -0.43 0.08 2.75; H4 1.04 0.45 1.69; O5 1.00 -1.74 1.76; H6 0.29 -2.43 1.70; Ru(s) 0.52 0.87 -0.13; Ru(s) 1.83 -1.59 -0.14; H(l) 2.61 -3.45 2.42; H(l) -1.40 -4.37 2.03"}}, "notes": ["Some of the clean face's values are from a cell of another width."], "run_times": ["a search for a fragment's layers with the learned potential PET-MAD (180 atoms): 2,942 s on 16 vCPUs (AMD EPYC).", "anneals by molecular dynamics, and relaxations with a learned potential, and not DFT (132 atoms): 115 s on one shared H100.", "relaxations with a learned potential, and not DFT (132 atoms): 2 s on one shared H100.", "rev-vdW-DF2 relaxation of a slab in our DFT code, 4 runs (132 atoms): 190 to 670 s each on 16 vCPUs (AMD EPYC, Intel Xeon).", "rev-vdW-DF2 single point on a slab in our DFT code, with a search for lower electronic states, 3 runs (132 to 138 atoms): 56 to 1,832 s each on 16 vCPUs (AMD EPYC, Intel Xeon).", "a search for a fragment's poses with the learned potential PET-MAD (106 atoms): 294 s on 16 vCPUs (Intel Xeon).", "a search for a step's saddles with the learned potential PET-MAD, 2 runs (106 to 138 atoms): 3,129 to 3,704 s each on 16 vCPUs (AMD EPYC, Intel Xeon).", "a search for a fragment's poses among spectators with the learned potential PET-MAD (138 atoms): 381 s on 16 vCPUs (AMD EPYC).", "rev-vdW-DF2 search for a saddle and its ends in our DFT code, with the learned potential PET-MAD choosing the steps (138 atoms): 2,629 s on 16 vCPUs (AMD EPYC).", "r²SCAN+rVV10 single point on a slab in our DFT code, with a search for lower electronic states, 2 runs (132 to 138 atoms): 345 to 1,012 s each on 16 vCPUs (AMD EPYC, Intel Xeon).", "optB88-vdW single point on a slab in our DFT code, with a search for lower electronic states, 2 runs (132 to 138 atoms): 97 to 241 s each on 16 vCPUs (AMD EPYC, Intel Xeon).", "RPBE single point on a slab in our DFT code, with a search for lower electronic states, 2 runs (132 to 138 atoms): 42 to 60 s each on 16 vCPUs (AMD EPYC).", "rev-vdW-DF2 force constants of an adsorbate by finite differences in our DFT code (138 atoms): 1,752 s on 16 vCPUs (Intel Xeon)."]}